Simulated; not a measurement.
{"formula": "YbTe", "space_group": "Fm-3m", "property": "the elastic constants, and the bulk, shear and Young's moduli", "method": {"name": "small strains, starting from the crystal as relaxed in PBE+D3", "program": "our DFT code", "run_in": "PBE+D3", "as_run": ["Our DFT code strained the relaxed crystal, in PBE+D3."], "in_general": "The cell is strained slightly along each independent direction, its atoms are relaxed, and the elastic constants are read from the stresses, in the ground state's own method and magnetic order. The moduli are Hill's means for a dense polycrystal at 0 K. They say how a perfect crystal gives at first, and nothing of when it yields or breaks. Our DFT code, VASP or ABINIT gives the forces and stresses, and our own scripts fit the constants to them. Outside our DFT code they also relax the atoms, and they correct VASP's stress for its cutoff."}, "notes": ["Our DFT code strained the relaxed crystal, in PBE+D3."], "structure": {"cell": {"a": 6.181}, "sites": [["Yb", "4a", 0, 0, 0], ["Te", "4b", 0.5, 0.5, 0.5]], "relaxed_in": "PBE+D3", "starting_structure": "a measured one from the Crystallography Open Database"}, "values": {"bulk_modulus_in_GPa": 44, "shear_modulus_in_GPa": 31, "Young's_modulus_in_GPa": 76}, "notes_on_the_results": {"notes": ["Elastic constants in GPa (atoms relaxed under strains of about 2%): C₁₁ = 124, C₁₂ = 3.8, C₄₄ = 19.5.", "A polycrystal, by Hill's mean: bulk modulus 43.7 GPa, shear modulus 31.2 GPa, Young's modulus 75.5 GPa, Poisson's ratio 0.21."]}, "run_times": {"this_calculation": ["Our DFT code, PBE+D3 relaxation in a fixed cell for the elastic constants, 2 runs (2 atoms, 19×19×19 k-mesh, 1 step): 9 to 11 s each on 16 vCPUs (Intel Xeon)."]}}